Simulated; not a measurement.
{"formula": "TaCr2B6", "space_group": "P6/mmm", "property": "magnetic ground state among collinear orders", "method": {"name": "r²SCAN", "program": "dft", "known_error": "On metals of V to Ni other than oxides and halides in our tests, it told rightly whether a magnet has a net moment or is an antiferromagnet in 82 of 96, made strong magnets' net moments 14% too large on average, and gave moments to 13 of 22 that have no magnetic order. Its competing phases and elements may have used any of our builds. Put on one zero, their energies agreed within 0.13 meV per atom in nine of ten, but about one magnetic run in fifty ended in another state."}, "notes": ["The moments are spins alone, and a site's is that within a sphere whose radius is about 0.4 of its atom's shortest bond.", "The values with spin–orbit coupling rest on a further run, with no atom moved and the spins started along c. All the others leave it out.", "r²SCAN puts the magnetic metals Cr, Fe and Co too low in energy beside many of their compounds, so one that has been made can seem unstable, most of all where that element is among its competing phases.", "Plain r²SCAN's moments in the antiferromagnetic metals that we tested were about right where the measured ones are large, but 1 to 2 μB too high where those are about 2 μB or less. Plain r²SCAN also gives moments, small or large, to many metals that have no magnetic order."], "caution": "Some of these results are doubtful; see the notes after them.", "structure": {"cell": {"a": 5.214, "c": 3.198}, "sites": [["Ta", "1a", 0, 0, 0], ["Cr", "2c", "1/3", "2/3", 0], ["B", "6k", 0.3374, 0, 0.5]], "relaxed_in": "r²SCAN", "starting_structure": "a calculated one from the Alexandria database"}, "values": {"magnetic_order": "antiferromagnetic", "kind_of_order_is_decided_in_this_method": true, "net_moment_μB_per_formula_unit": 0.0, "site_moments_μB": {"Cr": [2.15, -2.15]}, "with_spin_orbit": {"sizes_of_spin_moments_μB": {"Cr": 2.15}}, "without_it_on_the_same_k_points": {"sizes_of_spin_moments_μB": {"Cr": 2.15}}, "list_of_orders": [{"order": "the ground state's order (spins opposed in all of the Cr–Cr pairs at 3.01 Å and none at 3.20 Å)", "energy_meV_per_magnetic_atom": -59}, {"order": "spins opposed in 2/3 of the Cr–Cr pairs at 3.01 Å and none at 3.20 Å", "energy_meV_per_magnetic_atom": -3.9}, {"order": "parallel spins", "energy_meV_per_magnetic_atom": 0}, {"order": "spins opposed in 1/3 of the Cr–Cr pairs at 3.01 Å and none at 3.20 Å", "energy_meV_per_magnetic_atom": 29}]}, "ground_state": {"method": "r²SCAN", "program": "dft", "energy_above_hull_meV_per_atom": 22}, "notes_on_the_results": {"notes": ["By their coarse meshes of k-points, the list's energies can be several meV off.", "Spins are opposed in all of the Cr–Cr pairs at 3.01 Å and in none at 3.20 Å. The spins form alternating (100) layers, 1.5 to 3.0 Å apart.", "This is the lowest state found from nine collinear starts. The list's distances and energies, per Cr, are from rougher runs with fewer k-points, on the structure relaxed from parallel spins. With the two compared states relaxed and with the full k-points, this state lies 62 meV per Cr below parallel spins. The list leaves out further states, from +69 up."]}}